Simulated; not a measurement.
{"formula": "SrBe(OH)4", "space_group": "I4_1/acd", "property": "Bader charges", "method": {"name": "r²SCAN, with Bader's analysis of the density", "program": "our DFT code", "known_error": "In our tests on over 100 crystals, our DFT code's and VASP's mean charges of an element differed by 0.01 e in the median, and by about 0.3 e at most, in perchlorates, where our DFT code's match a calculation with all the electrons."}, "notes": ["A Bader charge is not an oxidation state: in a salt it's usually smaller, and in an alloy it also counts how the atoms share the space.", "Our own script averages the atoms' charges, and gives any maximum of the density on a bond between two like atoms of a non-metal or metalloid to those atoms.", "The remaining notes are on the crystal's structure and ground state.", "The gap in r²SCAN is typically 20 to 30% too narrow, by our tests."], "structure": {"origin_choice": 2, "cell": {"a": 9.492, "c": 17.11}, "sites": [["Sr", "8a", 0, 0.25, 0.375], ["Sr", "8b", 0, 0.25, 0.125], ["Be", "16e", 0.0353, 0, 0.25], ["O", "32g", 0.0636, 0.0031, 0.8285], ["O", "32g", 0.1053, 0.1227, 0.0053], ["H", "32g", 0.1005, 0.0294, 0.984], ["H", "32g", 0.1633, 0.0111, 0.8196]], "relaxed_in": "r²SCAN", "starting_structure": "a measured one from the Crystallography Open Database"}, "values": {"mean_charges_e": {"Sr": 1.67, "Be": 1.76, "O": -1.41, "H": 0.55}, "mean_basin_volumes_Å3": {"Sr": 16.6, "Be": 1.4, "O": 16.8, "H": 2.8}}, "ground_state": {"method": "r²SCAN", "program": "our DFT code", "energy_above_hull_meV_per_atom": 0, "magnetic_order": "none"}, "run_times": {"this_property": ["Our DFT code, r²SCAN single point with Bader charges (80 atoms, 75 k-points): 24 s on 16 vCPUs (AMD EPYC)."]}}